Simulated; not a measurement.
{"formula": "V2Ru3", "space_group": "I4/mmm", "property": "orbital make-up of the electronic states", "method": {"name": "r²SCAN, with Löwdin's projections of the states", "program": "our DFT code", "known_error": "In our tests on 61 crystals, our DFT code and VASP agreed within 0.05 eV on a centre and 1 point on a share nine times in ten, but another choice of orbitals often changes a share by 10 to 60% of itself, and typically moves a centre by 0.1 eV, or by 0.3 for an early metal's d and 0.7 for a metal's p."}, "notes": ["Our DFT code projects the states on free atoms' orbitals, made orthogonal by Löwdin's method, and our own script averages over energy, so counts and shares are approximate.", "A shell's centre is the mean energy of the middle 80% of its filled states, over all its element's atoms, and its marks are the means around their 10% and 90% points. Its count includes its share of the bonds, so a formally empty shell has one too.", "Energies are from the Fermi level, and states are counted down to −12 eV, or −17 for V 3d. A shell may have gaps between its marks, so its centre is a mean and needn't be a level. Weight in a distant band can pull a mark far out, and the centre too.", "Densities of states are of both spins, and are converged to about 5%, except beside narrow peaks and in dips. Those at the Fermi level are averaged over about 0.1 eV, so beside a steep edge they take in its tail.", "The rest of the states lies in shells that aren't named, such as most elements' outer s, or in no orbital, as between the atoms. Most metals' empty p shells aren't projected on, so their neighbours' counts and shares take in part of that weight."], "values": {"filled_shells": {"V 3d": {"electrons_per_atom": 3.8, "centre_eV": -3.0, "lower_mark_eV": -5.0, "upper_mark_eV": -0.8}, "Ru 4d": {"electrons_per_atom": 7.3, "centre_eV": -3.28, "lower_mark_eV": -5.1, "upper_mark_eV": -1.1}}, "states_at_the_fermi_level_per_eV_per_atom": 0.74, "mean_states_per_eV_per_atom_in_ranges_from_the_fermi_level": {"−1.5 to 0 eV": 0.74, "−0.3 to 0 eV": 0.52, "0 to 0.3 eV": 1.03, "0 to 1.5 eV": 1.62}, "shares_at_the_fermi_level_percent": {"V 3d": 51, "Ru 4d": 41, "the rest": 7}, "states_at_the_fermi_level_per_eV_per_atom_of_its_element": {"V 3d": 0.95, "Ru 4d": 0.51}}, "structure": {"cell": {"a": 2.982, "c": 15.264}, "sites": [["V", "4e", 0, 0, 0.3975], ["Ru", "2a", 0, 0, 0], ["Ru", "4e", 0, 0, 0.1862]], "relaxed_in": "r²SCAN", "starting_structure": "a calculated one from the Alexandria database"}, "ground_state": {"method": "r²SCAN", "program": "our DFT code", "energy_above_hull_meV_per_atom": 64, "magnetic_order": "none"}, "notes_on_the_results": {"notes": ["Within 1.5 eV of the Fermi level the density of states, per eV and atom and averaged over about 0.1 eV, is highest (2.29) at +0.80 eV. Within 1.5 eV of the Fermi level it is lowest (0.39) at −0.35 eV."]}, "run_times": {"this_property": ["Our DFT code, r²SCAN single point with density of states (5 atoms, 12×12×12 k-mesh, 22×22×22 k-mesh for the density of states): 13 s on 16 vCPUs (AMD EPYC)."]}}